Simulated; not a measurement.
{"step": "MoI4* → MoI3* + I*", "covered_by": "NH*, 12 in the cell, or 10.7 a nm²", "face": "Mo(110)", "about": "Part of a network of reactions for the thermal atomic layer deposition of Mo on itself. The slab was cut from the crystal at rev-vdW-DF2's lattice (a = 3.149 Å), and is 6.7 Å thick, with its lowest 50% of atoms held. In rev-vdW-DF2's tests of this slab with Cl, CO and an adatom, a finer k-mesh than the energies' moved an energy of adsorption by up to 0.03 eV (1.5%), a wider cell (where the site was the same) by 0.02 eV (0.8%), and more held layers by 0.02 eV (0.9%), where the percentages are of those energies' mean size. ", "method": "Plane-wave PAW DFT in our DFT code. rev-vdW-DF2 made the structures and vibrations, from starts that learned potentials proposed, and r²SCAN+rVV10, optB88-vdW and RPBE are single points on those structures. optB88-vdW is close kin to rev-vdW-DF2, so their agreement shows little. RPBE has no dispersion, so it binds large fragments too weakly, to the slab and to each other. A star marks what is adsorbed. Energies are electronic, with no zero-point energy unless they say so. PET-MAD ran with D3 dispersion. The slab is Mo64, with its lowest 32 atoms held, in a cell of 1.12 nm² by 25 Å, with a dipole correction. Its k-mesh is 2×2 shifted for structures and 3×3 for energies, which are extrapolated from a Gaussian smearing of 0.2 eV. Each energy had a search for lower electronic states. rev-vdW-DF2's also tested for a magnet, and the other methods have spin only where it found one. In a bond or a structure the slab's atoms are marked (s) and the layer's (l), and z is from the slab's highest atom under the layer alone. Atoms count as bonded within 1.22 times the sum of their covalent radii plus 0.1 Å, and hollows of different stacking aren't told apart. Wavenumbers are with the slab held still, so by the reduced mass the stretch of a bond to one of its atoms is too low, by up to about half where that atom is much the lighter. The layer is held still too, so the stretch of a heavy atom's bond to one of its light atoms can be several times too low. The layer's copies are spectators, and whatever the equation names is added to them. Every structure has that same count, which stay whole on the slab but are arranged anew, and its energy is taken against the layer alone, as its own search arranged it, which needn't be the lowest way. What is added can squeeze the spectators into the rest of a small cell, which can cost more than on a wide face at this coverage. Only a metal atom that is added, bare or in a complex, may bond to spectators, and not if one of its ligands is their like. Any other bond to one counts as another species, and so as another step. Whether such a layer would form, or last at a process's temperature, isn't tested here. Each reactant and product is at its lowest found, in a cell of its own with the whole layer. But MoI4* was sought by landing the free molecule, so a lower form may lie behind a barrier. A path may pass through such a form, and the values still count from the given one.", "the_layer_alone_in_rev-vdW-DF2": {"copies_by_their_bonds": {"N to 3 Mo": 8, "N to 4 Mo": 4}}, "search": "The learned potential PET-MAD began 18 scans and 40 guesses with the bonds half made, tried tops in 32 further arrangements of the spectators, and refined the lowest. Another search began from a low pose of MoI4* that DFT had relaxed, and DFT also tried pulling that apart. DFT tried only the lowest few paths, and a lower one may exist. Moves between sites, of the spectators too, are taken to be faster than the step.", "known_errors": ["Against 15 barriers of small molecules on Ru, Rh, Ir and NiAl, derived from measurements (three are those of functionals that match molecular beams, one of them RPBE), the mean absolute error was 0.41 eV (46% of the mean size) in rev-vdW-DF2, 0.50 (55%) in r²SCAN+rVV10, 0.35 (39%) in optB88-vdW and 0.16 (18%) in RPBE. On average rev-vdW-DF2 put the 7 from the gas 0.56 eV (77%) too low, the 5 splittings on the surface 0.29 eV (31%) too low and the 3 recombinations 0.28 eV (22%) too high. In rev-vdW-DF2, 29 differences between them of over 0.2 eV (0.87 on average) were 58% off, and 86% had the right sign. So rev-vdW-DF2 missed our pass mark (0.2 eV and 25%, with differences under 50% off and 85% right in sign). RPBE met it. Trends between faces are barely tested. No measured case had a halogen, a precursor or a large ligand, or was on Mo or a silicide.", "In all 26 whole reactions that were checked against tabulated enthalpies (of metal halides, carbonyls and RuO₄), all four methods put the way from the gaseous precursor to the film too far uphill, by a mean 1.6 to 1.9 eV a molecule (47% to 57% of the mean size). Their spread doesn't show this error, and how it's shared among the steps is unknown.", "That check is of clean faces. Among spectators only two values were checked, water's binding among O on Ru and CO's barrier to burning among O on Rh (with 0.44 of a layer, against the measured 0.5), and the mean absolute error was 0.18 eV (20% of the mean size) in rev-vdW-DF2, 0.33 (37%) in r²SCAN+rVV10, 0.18 (21%) in optB88-vdW and 0.27 (30%) in RPBE. These are too few for a pass.", "A lower arrangement may exist. A fragment that is no step's reactant has seldom had such a start.", "Of 161 random states and tops on covered faces, a search twice as long from another seed found one lower by over 0.1 eV for 29 (18%), by 1.12 eV at most, and only a higher one for 25. It found one for 1 of the 2 that had none.", "In 14 random cases with no spin in the narrower cells, VASP's r²SCAN+rVV10 gave the saddles' heights over their two ends within 0.008 eV of this program's on average (1.0% of their mean size), and 0.04 eV at worst."], "outcome": "The top is a saddle that was converged on DFT's forces, with a negative curvature along its mode. DFT relaxations from its two sides gave the structures before and after it. Those could stop at 0.05 eV/Å, so either may be a shelf and no true minimum.", "top_above_the_reactants_eV": {"covered": {"rev-vdW-DF2": 0.48, "r²SCAN+rVV10": 0.57, "optB88-vdW": 0.37, "RPBE": 0.2, "range": "0.37 eV, 91% of their mean size (0.20 eV without RPBE)"}}, "top_above_the_free_molecule_eV": {"covered": {"rev-vdW-DF2": -2.43, "r²SCAN+rVV10": -2.39, "optB88-vdW": -2.35, "RPBE": -0.01, "range": "2.42 eV, 135% of their mean size (0.08 eV without RPBE)", "signs": "too near zero to tell"}}, "entrance": "PET-MAD pressed the molecule through the layer onto the slab and lifted it off in several ways, and DFT relaxed only the highest point of the lowest one or two, with the height of its centre held and springs that keep its bonds from stretching far, which can raise it. A point whose layer then moved by over 0.8 Å is passed over, so the easiest way in may be lower. It lay 4.0 Å from the slab, and at -1.04 eV against the free molecule in rev-vdW-DF2. So no clear barrier over the gas was seen, but the potential may hide one further in.", "rates": {"about": "By transition-state theory, at kT/h over the highest in free energy of the top and the two sides, with no tunnelling, diffusion or count of equivalent paths. Where two fragments meet, a constant is per site, and is to be multiplied by both coverages. The adsorbate's atoms vibrate harmonically on a rigid slab, with imaginary modes and those under 50 cm⁻¹ raised to that, which understates the entropy of what is loosely bound. They leave out the layer's own vibrations and the entropy of its arrangements. The products apart have no energy here, so no rise to them is counted.", "°C": [200, 300, 400], "forward": {"rev-vdW-DF2_zero_point_change_to_the_top_eV": -0.01, "rev-vdW-DF2_prefactor_over_the_top_at_300_°C_per_s": "6.3e+12", "log10_rate_constant_per_s": {"rev-vdW-DF2": [7.8, 8.7, 9.4], "r²SCAN+rVV10": [6.8, 7.9, 8.6], "optB88-vdW": [9.0, 9.7, 10.2], "RPBE": [10.8, 11.1, 11.4], "range": [4.0, 3.2, 2.8], "range_without_RPBE": [2.2, 1.8, 1.6]}}, "from_the_gas": {"about": "Of an ideal gas that is trapped at every collision, and then either leaves or takes this step, on 15 sites a nm². It assumes a free way to where the path begins, which may be a ready hole in the layer, so the real chance may be orders of magnitude lower.", "collisions_per_site_and_s_at_10_Pa": [3300.0, 3000.0, 2800.0], "log10_chance_per_collision_if_the_way_in_is_free": {"rev-vdW-DF2": [0.0, 0.0, 0.0], "r²SCAN+rVV10": [0.0, 0.0, 0.0], "optB88-vdW": [0.0, 0.0, 0.0], "RPBE": [-7.0, -6.8, -6.7], "range": [7.0, 6.8, 6.7], "range_without_RPBE": [0.0, 0.0, 0.0]}}}, "in_rev-vdW-DF2": {"apart": {"MoI4*": "Mo to 4 Mo; I to 2 Mo; I to 3 Mo; Mo to a spectator's N"}, "along_the_path": {"before": {"eV_against_the_top_on_the_structures_mesh": -0.03, "parting_Mo1–I2_Å": 3.01, "bonded": "Mo to 4 Mo; I to 3 Mo; Mo to a spectator's N (×2)"}, "top": {"eV_against_the_top_on_the_structures_mesh": 0.0, "parting_Mo1–I2_Å": 3.38, "bonded": "Mo to 4 Mo; I to 3 Mo; Mo to a spectator's N"}, "after": {"eV_against_the_top_on_the_structures_mesh": -0.68, "parting_Mo1–I2_Å": 4.8, "bonded": "Mo to 4 Mo; I to 3 Mo; Mo to a spectator's N"}}, "at_the_top": {"bonds_to_the_slab_Å": {"Mo1–Mo(s)": [2.58, 3.09, 3.22, 3.3], "I5–Mo(s)": [2.84, 2.86, 2.94]}, "own_bonds_Å": {"Mo1–I2": 3.38, "Mo1–I3": 2.77, "Mo1–I4": 2.81, "Mo1–I5": 2.89}, "bader_charge_e": -0.67, "bader_charges_e": {"Mo1": 0.95, "I2": -0.5, "I3": -0.41, "I4": -0.42, "I5": -0.29}, "work_function_eV": {"the_layer_alone": 2.9, "with_it": 5.19}, "wavenumbers_cm-1": "36i 33 41 54 59 69 76 81 90 93 106 121 138 180 210", "to_the_nearest_spectators_Å": ["Mo1–N(l) 2.08", "I4–H(l) 2.47", "Mo1–N(l) 2.67"], "structure_Å": "Mo1 0.00 0.00 2.30; I2 -0.04 2.86 4.08; I3 -2.24 -0.48 3.84; I4 1.86 -0.38 4.37; I5 0.38 -2.86 2.37; Mo(s) 1.55 -1.70 0.06; Mo(s) 0.51 0.80 -0.10; Mo(s) -1.14 -1.83 0.08; Mo(s) -2.21 0.72 -0.06; Mo(s) 0.14 -4.40 -0.02; N(l) -0.89 1.57 1.26; H(l) 3.03 -0.83 2.25; N(l) 1.87 1.60 1.25"}}, "run_times": ["a search for a fragment's layers with the learned potential PET-MAD (100 atoms): 1,037 s on 16 vCPUs (AMD EPYC).", "anneals by molecular dynamics, and relaxations with a learned potential, and not DFT (88 atoms): 86 s on one shared H100.", "relaxations with a learned potential, and not DFT (88 atoms): 1 s on one shared H100.", "rev-vdW-DF2 relaxation of a slab in our DFT code, 5 runs (88 atoms): 40 to 218 s each on 16 vCPUs (AMD EPYC, Intel Xeon).", "rev-vdW-DF2 single point on a slab in our DFT code, with a search for lower electronic states, 4 runs (88 to 93 atoms): 22 to 973 s each on 16 vCPUs (AMD EPYC, Intel Xeon).", "a search for a fragment's poses with the learned potential PET-MAD (69 atoms): 410 s on 16 vCPUs (AMD EPYC).", "a search for a fragment's poses among spectators with the learned potential PET-MAD (93 atoms): 713 s on 16 vCPUs (AMD EPYC).", "a search for a step's saddles with the learned potential PET-MAD, 2 runs (93 atoms): 1,101 to 1,471 s each on 16 vCPUs (AMD EPYC, Intel Xeon).", "rev-vdW-DF2 search for a saddle and its ends in our DFT code, with the learned potential PET-MAD choosing the steps, 3 runs (93 atoms): 653 to 831 s each on 16 vCPUs (AMD EPYC, Intel Xeon).", "r²SCAN+rVV10 single point on a slab in our DFT code, with a search for lower electronic states, 2 runs (88 to 93 atoms): 134 to 753 s each on 16 vCPUs (AMD EPYC, Intel Xeon).", "optB88-vdW single point on a slab in our DFT code, with a search for lower electronic states, 2 runs (88 to 93 atoms): 40 to 60 s each on 16 vCPUs (AMD EPYC).", "RPBE single point on a slab in our DFT code, with a search for lower electronic states, 2 runs (88 to 93 atoms): 44 to 82 s each on 16 vCPUs (AMD EPYC, Intel Xeon).", "rev-vdW-DF2 force constants of an adsorbate by finite differences in our DFT code (93 atoms): 426 s on 16 vCPUs (AMD EPYC)."]}